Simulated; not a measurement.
{"formula": "NaIn(SeO3)2", "space_group": "Pnma", "property": "band gap", "method": {"name": "HSE06, without phonons or spin–orbit coupling, but for the values that name the coupling", "program": "dft", "known_error": "In our tests on crystals other than halides to which it gave 4 to 6 eV, HSE06 missed 14 measured band gaps by 0.4 eV on average, nearly always too narrow, and 28 edges of absorption by as much, either way."}, "values": {"band_gap_eV": 4.97, "gap_type": "direct", "valence_top_at": "Γ", "conduction_bottom_at": "Γ", "least_direct_gap_eV": 4.97, "band_gap_with_spin_orbit_eV": 4.97}, "structure": {"cell": {"a": 12.835, "b": 5.496, "c": 8.246}, "sites": [["Na", "4c", 0.107, 0.25, 0.0146], ["In", "4c", 0.4015, 0.25, 0.1923], ["Se", "4c", 0.2116, 0.25, 0.4895], ["Se", "4c", 0.4309, 0.25, 0.7841], ["O", "4c", 0.3394, 0.25, 0.4348], ["O", "4c", 0.487, 0.25, 0.9704], ["O", "8d", 0.0056, 0.5131, 0.1941], ["O", "8d", 0.2167, 0.0072, 0.618]], "relaxed_in": "r²SCAN", "starting_structure": "a calculated one from the Materials Cloud three-dimensional crystals database, as copied in the data set Massive Atomic Diversity"}, "ground_state": {"method": "r²SCAN", "program": "dft", "energy_above_hull_meV_per_atom": 0, "band_gap_eV": 4.03, "magnetic_order": "none"}, "notes_on_the_results": {"notes": ["Spin–orbit coupling doesn't change the gap in r²SCAN on this structure, and so is taken not to change HSE06's."]}, "run_times": {"this_property": ["HSE06 single point with band energies (40 atoms, 18 k-points, bands at 7 k-points): 46 s on 32 vCPUs (AMD EPYC).", "r²SCAN+SOC single point with band energies (40 atoms, 24 k-points, with a search for the band edges over many further k-points): 34 s on 16 vCPUs (AMD EPYC).", "Together these used 34 vCPU-minutes.", "Of these, the runs added for a study of the band edges with spin–orbit coupling (methods run: r²SCAN+SOC) used 9.1 vCPU-minutes.", "A calculation may also rest on runs that weren't added for it."]}}